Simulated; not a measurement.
{"formula": "VNi4Ge", "space_group": "C2/m", "property": "Bader charges", "method": {"name": "r²SCAN, with Bader's analysis of the density", "program": "our DFT code", "known_error": "In our tests on over 100 crystals, our DFT code's and VASP's mean charges of an element differed by 0.01 e in the median, and by about 0.3 e at most, in perchlorates, where our DFT code's match a calculation with all the electrons."}, "notes": ["Sites are numbered by element in the order of the structure's list, and are given only where an element's atoms differ by 0.05 e or more.", "A Bader charge is not an oxidation state: in a salt it's usually smaller, and in an alloy it also counts how the atoms share the space.", "Our own script averages the atoms' charges, and gives any maximum of the density on a bond between two like atoms of a non-metal or metalloid to those atoms.", "Electrons between the atoms, as in an electride, count as an atom's unless the density has a maximum there."], "caution": "The crystal's structure or ground state is in some doubt; see the notes after the results.", "values": {"mean_charges_e": {"V": 1.11, "Ni": -0.27, "Ge": -0.02}, "charges_of_unlike_sites_e": {"Ni1": -0.33, "Ni2": -0.21}, "mean_basin_volumes_Å3": {"V": 9.2, "Ni": 11.3, "Ge": 13.0}}, "structure": {"cell": {"a": 4.247, "b": 7.696, "c": 4.247, "beta": 103.82}, "sites": [["V", "2a", 0, 0, 0], ["Ni", "4g", 0, 0.3344, 0], ["Ni", "4h", 0, 0.1637, 0.5], ["Ge", "2d", 0, 0.5, 0.5]], "relaxed_in": "r²SCAN", "starting_structure": "a calculated one from the Alexandria database"}, "ground_state": {"method": "r²SCAN", "program": "our DFT code", "energy_above_hull_meV_per_atom": 38, "magnetic_order": "antiferromagnetic", "kind_of_order_is_decided_in_this_method": false}, "notes_on_the_results": {"notes": ["The remaining notes are on the crystal's structure and ground state.", "The magnetic order is undecided, since the lowest states are too close to rank with confidence. DFT often gives a metal weak moments that the real one lacks, so this one's may not be real."]}, "run_times": {"this_property": ["Our DFT code, r²SCAN single point with Bader charges (12 atoms, 720 k-points, spin-polarised): 76 s on 16 vCPUs (AMD EPYC)."]}}